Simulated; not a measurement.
{"formula": "Li4Mn3Fe3Te2O16", "space_group": "Cm", "property": "relaxed structure and formation energy", "method": {"name": "r²SCAN+U (U = 1.7 eV on Mn and 2.5 eV on Fe)", "program": "dft", "known_error": "On oxides and halides with a U in our tests, it missed measured formation enthalpies by 0.03 eV per atom and volumes by 1% on average. Its competing phases and elements may have used any of our builds. Put on one zero, their energies agreed within 0.13 meV per atom in nine of ten, but about one magnetic run in fifty ended in another state."}, "notes": ["DFT took every step of the relaxation. No distortion of lower symmetry was looked for, except any that an order of spins or orbitals brings, so the crystal may be unstable against one.", "The values with spin–orbit coupling rest on a further run, with no atom moved and the spins started along c. All the others leave it out.", "The hull is built from a list of measured and predicted phases of these elements, in the same method. Most of those were relaxed by a learned potential and then loosely by DFT, which in a few left the potential's cell as it was.", "The energies of the metals with a U, and of O₂, F₂ and Cl₂, each have a shift that is fitted to measured formation enthalpies.", "A label such as Li1 counts that element's sites, in the structure's order.", "In our tests on oxides, the gap in r²SCAN with a U missed measured ones by 0.5 eV on average, and was about as often too wide as too narrow.", "r²SCAN+U can choose the wrong magnetic order, or give one to a crystal that really has none."], "caution": "Some of these results are doubtful; see the notes after them.", "structure": {"cell": {"a": 10.279, "b": 5.973, "c": 9.753, "beta": 89.33}, "sites": [["Li", "2a", 0, 0, 0], ["Li", "2a", 0.0005, 0, 0.5001], ["Li", "2a", 0.3291, 0, 0.4313], ["Li", "2a", 0.6743, 0, 0.9297], ["Mn", "2a", 0.8325, 0, 0.23], ["Mn", "4b", 0.4144, 0.2451, 0.7276], ["Fe", "2a", 0.1693, 0, 0.7359], ["Fe", "4b", 0.089, 0.255, 0.2288], ["Te", "2a", 0.3446, 0, 1.0002], ["Te", "2a", 0.6583, 0, 0.5017], ["O", "2a", -0.011, 0, 0.8114], ["O", "2a", 0.1798, 0, 0.1076], ["O", "2a", 0.3406, 0, 0.6349], ["O", "2a", 0.4909, 0, 0.8726], ["O", "2a", 0.516, 0, 0.3659], ["O", "2a", 0.6658, 0, 0.1273], ["O", "2a", 0.8155, 0, 0.607], ["O", "2a", 1.0069, 0, 0.3138], ["O", "4b", 0.0737, 0.2595, 0.6037], ["O", "4b", 0.2325, 0.2756, 0.378], ["O", "4b", 0.2697, 0.2224, 0.8736], ["O", "4b", 0.4217, 0.2382, 0.1069]], "relaxed_in": "r²SCAN+U (U = 1.7 eV on Mn and 2.5 eV on Fe)", "before_relaxation": {"source": "a calculated one from the Materials Project", "space_group": "Cm", "cell": {"a": 10.507, "b": 6.048, "c": 9.891, "beta": 91.24}, "sites": [["Li", "2a", 0, 0, 0], ["Li", "2a", 0.0018, 0, 0.5043], ["Li", "2a", 0.3343, 0, 0.4269], ["Li", "2a", 0.6651, 0, 0.9253], ["Mn", "2a", 0.8329, 0, 0.2271], ["Mn", "4b", 0.4177, 0.2422, 0.7257], ["Fe", "2a", 0.1739, 0, 0.7315], ["Fe", "4b", 0.0844, 0.2499, 0.2281], ["Te", "2a", 0.3333, 0, 0.9994], ["Te", "2a", 0.6694, 0, 0.4976], ["O", "2a", 0.0018, 0, 0.8087], ["O", "2a", 0.1616, 0, 0.1204], ["O", "2a", 0.3314, 0, 0.6265], ["O", "2a", 0.4798, 0, 0.8705], ["O", "2a", 0.5211, 0, 0.3659], ["O", "2a", 0.67, 0, 0.13], ["O", "2a", 0.8308, 0, 0.6015], ["O", "2a", 0.9961, 0, 0.3197], ["O", "4b", 0.0913, 0.2592, 0.6028], ["O", "4b", 0.238, 0.2788, 0.3677], ["O", "4b", 0.253, 0.2199, 0.8644], ["O", "4b", 0.422, 0.2537, 0.1117]]}}, "values": {"formation_energy_eV_per_atom": -1.807, "energy_above_hull_meV_per_atom": 33, "band_gap_eV": 0.21, "gap_is_direct": false, "least_direct_gap_eV": 0.33, "density_g_per_cm3": 4.83, "volume_Å3_per_atom": 10.69, "magnetic_order": "ferrimagnetic", "kind_of_order_is_decided_in_this_method": false, "net_moment_μB_per_formula_unit": 1.0, "formation_energy_with_spin_orbit_eV_per_atom": -1.801, "band_gap_with_spin_orbit_eV": 0.21, "dimensions_of_bonding": 3, "is_polar": true, "nearest_neighbours_Å": {"Li–O": 1.82, "Mn–O": 1.88, "Fe–O": 1.92, "Te–O": 1.92}, "neighbours": {"Li1, Li2 and Li3": "4 O at 1.82 to 2.16 Å [LiO₄ tetrahedron, uneven bonds, angles 95 to 124°]", "Li4": "4 O (1 at 1.93, 1 at 1.97 and 2 at 2.00 Å) [LiO₄ tetrahedron, angles 104 to 113°]", "Mn1": "6 O at 1.98 to 2.21 Å [MnO₆ octahedron, uneven bonds, angles 75 to 98°]", "Mn2": "6 O at 1.88 to 2.19 Å [MnO₆ octahedron, uneven bonds, angles 77 to 96°]", "Fe1": "6 O at 1.99 to 2.25 Å [FeO₆ octahedron, uneven bonds, angles 76 to 103°]", "Fe2": "6 O at 1.92 to 2.14 Å [FeO₆ octahedron, uneven bonds, angles 77 to 97°]", "Te1 and Te2": "6 O at 1.92 to 1.99 Å [TeO₆ octahedron, angles 83 to 96°]", "O1 and O3": "1 Li at 1.84 to 1.99 Å, 2 Mn at 1.88 to 1.89 Å and 1 Fe at 1.99 to 2.01 Å", "O2 and O5": "1 Te at 1.98 to 1.99 Å, 2 Fe at 2.11 to 2.14 Å and 1 Li at 2.02 to 2.14 Å", "O4 and O7": "1 Te at 1.92 to 1.94 Å, 1 Li at 1.97 to 2.16 Å and 2 Mn at 2.18 to 2.19 Å", "O6 and O8": "1 Li at 1.82 to 1.93 Å, 2 Fe at 1.92 to 1.93 Å and 1 Mn at 1.98 to 1.99 Å", "O9, O10, O11 and O12": "1 Te at 1.94 to 1.98 Å, 1 Li at 1.99 to 2.04 Å, 1 Mn at 2.02 to 2.21 Å and 1 Fe at 2.09 to 2.25 Å"}, "shortest_distances_of_other_pairs_Å": {"Li–Mn": 2.81, "Li–Fe": 2.86, "Mn–Fe": 2.9, "Fe–Fe": 2.93, "Mn–Mn": 2.93, "Li–Li": 3.43}, "lowest_mixture_of_other_formulas": [{"formula": "LiFe5O8", "space_group": "P4_332", "share_of_atoms": 0.3, "formation_energy_eV_per_atom": -1.789, "structure_is_from": "the Materials Project"}, {"formula": "Li2MnTeO6", "space_group": "P-31c", "share_of_atoms": 0.262, "formation_energy_eV_per_atom": -1.824, "structure_is_from": "our own calculations"}, {"formula": "Li2TeO3", "space_group": "C2/c", "share_of_atoms": 0.207, "formation_energy_eV_per_atom": -1.848, "structure_is_from": "the Materials Project"}, {"formula": "Mn2O3", "space_group": "Pbca", "share_of_atoms": 0.184, "formation_energy_eV_per_atom": -2.018, "structure_is_from": "the Materials Project"}, {"formula": "Mn2Te3O8", "space_group": "C2/c", "share_of_atoms": 0.046, "formation_energy_eV_per_atom": -1.505, "structure_is_from": "the Materials Project"}], "energy_above_that_mixture_meV_per_atom": 33}, "notes_on_the_results": {"notes": ["Through its 4 O, each Li shares edges with 0 to 2 Mn and 0 to 2 Fe, and corners with 1 to 5 Mn, 1 to 5 Fe and 3 Te. Through its 6 O, Mn1 shares edges with 1 Li, 4 Fe and 1 Te, and corners with 4 Li and 2 Te. Through its 6 O, Mn2 shares edges with 1 Li, 2 Mn, 2 Fe and 1 Te, and corners with 4 Li and 2 Te. Through its 6 O, Fe1 shares edges with 1 Li, 4 Mn and 1 Te, and corners with 4 Li and 2 Te. Through its 6 O, Fe2 shares edges with 1 Li, 2 Mn, 2 Fe and 1 Te, and corners with 4 Li and 2 Te. Through its 6 O, Te1 shares edges with 2 Mn and 1 Fe, and corners with 6 Li, 2 Mn and 4 Fe. Through its 6 O, Te2 shares edges with 1 Mn and 2 Fe, and corners with 6 Li, 4 Mn and 2 Fe.", "Started from a learned potential's guess instead, DFT ends with 3 of the 28 atoms over 0.15 Å from the places that are given, by up to 0.17 Å for O. That is 42 meV lower for all 28 atoms together, though on another k-mesh.", "The formation energy is relative to bcc Li, Mn's fitted energy, Fe's fitted energy, trigonal Te and O₂'s fitted energy.", "No other structure of this formula was found to lie lower.", "The magnetic order is undecided, since the lowest states are too close to rank with confidence.", "Occupations of the d shells' natural orbitals, out of 1 for each spin, with U = 2.5 eV on Fe and 1.7 eV on Mn: Mn1, majority 0.99 × 3, 0.98, 0.89 and minority 0.14, 0.09, 0.05, 0.04, 0.03; Mn2, majority 1.00, 0.99 × 2, 0.98, 0.47 and minority 0.24, 0.15, 0.09, 0.07, 0.05; Fe1, majority 1.00 × 2, 0.99 × 3 and minority 0.97, 0.15, 0.08, 0.05, 0.04; Fe2, majority 1.00 × 3, 0.99 × 2 and minority 0.28, 0.22, 0.17, 0.09, 0.06.", "The electrons with a U may settle in several states, and this is the lowest that a search found in this cell.", "The band gap is indirect, from a point near k = (0.03, 0.57, 0.01) to Γ. Both edges of the gap belong to the minority spin. The least direct gap within one spin lies at the zone-boundary point k = (0.5, 0.5, 0.5). Here k is in the reciprocal axes of the conventional cell.", "Spin–orbit coupling changes the gap by at most a third, and on average narrows the direct gaps by under a third of the least one, so the bands are taken not to be inverted by it."]}, "run_times": {"relaxation_and_ground_state": ["The learned potential PET-OMat, first guess at the structure, which DFT may not use (28 atoms): 9 s on 4 vCPUs (Intel Xeon).", "r²SCAN+U single point, 113 runs (spin-polarised): from 13 s (28 atoms, 24 k-points, light settings) to 4.0 min (56 atoms, 84 k-points) on 16 vCPUs, summing to 1.7 h.", "r²SCAN+U single point (28 atoms, 16 k-points, spin-polarised, light settings): 34 s on 4 vCPUs (Intel Xeon).", "r²SCAN+U search for the lowest filling of the orbitals, 7 runs (28 atoms, spin-polarised, light settings): from 74 s (9 k-points) to 11 min (15 k-points) on 4 vCPUs (Intel Xeon), summing to 38 min.", "r²SCAN+U single point, 66 runs (spin-polarised): from 42 s (28 atoms, 24 k-points, light settings) to 20 min (28 atoms, 168 k-points) on 16 vCPUs, summing to 2.7 h.", "r²SCAN+U single point (28 atoms, 16 k-points, spin-polarised, light settings): 1.9 min on 4 vCPUs (Intel Xeon).", "r²SCAN+U relaxation, 23 runs (spin-polarised): from 69 s (28 atoms, 60 k-points, 7 steps) to 5.8 min (28 atoms, 168 k-points, 2 steps) on 16 vCPUs (Intel Xeon), summing to 77 min.", "r²SCAN+U single point with band energies, 3 runs (28 atoms, spin-polarised): from 42 s (50 k-points, bands at 16 k-points) to 2.5 min (128 k-points, bands at 149 k-points) on 16 vCPUs (Intel Xeon), summing to 4.6 min.", "r²SCAN+U+SOC single point with band energies, 2 runs (28 atoms, 50 k-points): 93 s (with a search for the band edges over many further k-points) and 2.4 min (bands at 16 k-points) on 16 vCPUs (Intel Xeon).", "Together these used 95 vCPU-hours."]}}